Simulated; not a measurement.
{"formula": "MgGa", "space_group": "I4_1/a", "property": "Bader charges", "method": {"name": "r²SCAN, with Bader's analysis of the density", "program": "our DFT code", "known_error": "In our tests on over 100 crystals, our DFT code's and VASP's mean charges of an element differed by 0.01 e in the median, and by about 0.3 e at most, in perchlorates, where our DFT code's match a calculation with all the electrons."}, "notes": ["A Bader charge is not an oxidation state: in a salt it's usually smaller, and in an alloy it also counts how the atoms share the space.", "Our own script averages the atoms' charges, and gives any maximum of the density on a bond between two like atoms of a non-metal or metalloid to those atoms.", "Electrons between the atoms, as in an electride, count as an atom's unless the density has a maximum there.", "The remaining notes are on the crystal's structure and ground state.", "A real form can lie above another if it is made at high pressure or temperature. DFT can also misrank two forms, as r²SCAN puts rutile above anatase, and hcp Co above bcc."], "structure": {"origin_choice": 2, "cell": {"a": 10.531, "c": 5.474}, "sites": [["Mg", "16f", 0.072, 0.1188, 0.3917], ["Ga", "16f", 0.1085, 0.0514, 0.881]], "relaxed_in": "r²SCAN", "starting_structure": "a calculated one from the Materials Project"}, "values": {"mean_charges_e": {"Mg": 1.51, "Ga": -1.51}, "mean_basin_volumes_Å3": {"Mg": 7.2, "Ga": 30.7}}, "ground_state": {"method": "r²SCAN", "program": "our DFT code", "energy_above_hull_meV_per_atom": 8, "magnetic_order": "none"}, "notes_on_the_results": {"notes": ["The remaining notes are on the crystal's structure and ground state.", "The crystal lies 8 meV per atom above another structure of this formula, one built by analogy with a form of CaGa, in space group Cmcm."]}, "run_times": {"this_property": ["Our DFT code, r²SCAN single point with Bader charges (16 atoms, 320 k-points): 14 s on 16 vCPUs (AMD EPYC)."]}}